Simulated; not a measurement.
{"formula": "Lu2Ti1.3Sn0.7O7", "space_group": "Fd-3m", "property": "random alloy", "of": {"alloy": "Lu2(Ti1-xSnx)2O7", "x": 0.35}, "method": {"name": "r²SCAN on a special quasirandom cell of 110 atoms, at 0 K and without the entropy of mixing; the gap is HSE06's without spin–orbit coupling, self-consistent on one k-point, plus what a dense mesh adds in the end members, and with degenerate band edges averaged", "program": "The DFT code, and icet 4.0 for the arrangement"}, "notes": ["In our tests two codes' mixing energies differed by up to 1.3 meV per atom, which here would be 0.03 eV in the interaction parameter.", "The distances are means over each shared site's 6 nearest atoms."], "caution": "Some of these results are doubtful; see the notes after them.", "structure": {"origin_choice": 2, "cell": {"a": 10.128}, "sites": [["Lu", "16c", 0, 0, 0], [{"Ti": 0.65, "Sn": 0.35}, "16d", 0.5, 0.5, 0.5], ["O", "8a", 0.125, 0.125, 0.125], ["O", "48f", 0.4167, 0.125, 0.125]], "relaxed_in": "r²SCAN", "starting_structure": "one between the relaxed Lu2Ti2O7 and Lu2Sn2O7, both begun in the structure of Lu2Ti2O7, which is a calculated one from the Materials Project"}, "values": {"band_gap_eV": 4.64, "band_gap_with_spin_orbit_eV": null, "gap_type": null, "bowing_at_this_x_eV": null, "end_members_gaps_in_this_structure_eV": {"Lu2Ti2O7": 4.32, "Lu2Sn2O7": 4.42}, "mixing_energy_meV_per_atom": 3.3, "interaction_parameter_eV_per_shared_site": 0.079, "formation_energy_eV_per_atom": -3.313, "density_g_per_cm3": 7.77, "volume_Å3_per_atom": 11.8, "volume_above_vegards_law_percent": 0.7, "mean_nearest_neighbour_distances_Å": {"Ti–O": 1.95, "Sn–O": 2.04}}, "ground_state": {"method": "r²SCAN", "program": "dft", "energy_above_hull_meV_per_atom": 16}, "notes_on_the_results": {"notes": ["The gap lies 0.3 eV above the line between the end members', and may be too wide by about as much, since so small a cell lacks the larger clusters that would narrow it.", "The valence top has only 45% of its weight at X, unlike an end member's, so the gap counts as neither direct nor indirect. It may be narrower in a larger cell.", "The gap with spin–orbit coupling has no value, since the valence top's levels lie 0.10 eV apart in this cell, and the coupling moves them differently. Taken as it stands, the coupling's change of −0.02 eV would give 4.62 eV.", "The bowing has no value, since a band edge is unlike the end members'. Taken as they stand, the gaps would give −0.80 eV.", "That figure is of the gap from X to Γ, which is 4.32 eV in Lu2Ti2O7 and 4.70 in Lu2Sn2O7.", "Among measured and predicted phases the hull is of Lu2Ti2O7 (P2_1) and Lu2Sn2O7 (Fd-3m), and lies 13 meV per atom below the end members in this structure, from which the mixing energy is taken.", "The structure is the supercell's average, in Lu2Ti2O7's symmetry, and the atoms lie up to 0.79 Å from its sites. A learned potential took the relaxation's first steps, and DFT finished it.", "The formation energy is relative to hcp Lu (ferromagnetic in r²SCAN, unlike the real metal; the moments lower that metal by about 25 meV per Lu atom), grey Sn, ω-Ti (lower in r²SCAN than its usual form) and O₂ molecules."], "on_the_method": {"known_error": "In our tests on 35 oxides of early transition metals to which it gave over 4 eV, HSE06's gap was always wider than the measured one, mostly an edge of absorption, by 1.0 eV on average."}}, "run_times": {"this_property": ["r²SCAN single point (22 atoms, 4×4×4 k-mesh, spin-polarised): 3 s on one H100 GPU.", "r²SCAN single point (22 atoms, 6×6×6 k-mesh): 14 s on 4 vCPUs (Intel Xeon 6975P-C).", "r²SCAN relaxation (22 atoms, 4×4×4 k-mesh, 5 steps): 19 s on 4 vCPUs (Intel Xeon Platinum 8488C).", "r²SCAN single point with band energies, 2 runs (22 atoms, 4×4×4 k-mesh): 11 s (bands at 5 k-points) and 12 s (bands at 20 k-points) on 4 vCPUs.", "The learned potential PET-MAD, first guess at the structure, which DFT may not use (22 atoms): 17 s on 4 vCPUs (AMD EPYC).", "r²SCAN single point, 5 runs (22 atoms): from 11 s (5×5×5 k-mesh) to 23 s (40 k-points) on 4 vCPUs (Intel Xeon), summing to 95 s.", "r²SCAN relaxation, 3 runs (22 atoms): from 11 s (3×3×3 k-mesh, 2 steps) to 18 s (4×4×4 k-mesh, 4 steps) on 4 vCPUs (Intel Xeon), summing to 45 s.", "r²SCAN relaxation (110 atoms, 2×2×2 k-mesh, 8 steps): 2.3 min on 16 vCPUs (Intel Xeon).", "r²SCAN single point with band energies, 4 runs (22 atoms): from 10 s (5 k-points, bands at 3 k-points) to 19 s (4×4×4 k-mesh, bands at 20 k-points) on 4 vCPUs (Intel Xeon), summing to 53 s.", "r²SCAN single point with band energies (110 atoms, 1 k-point, bands at 16 k-points): 2.5 min on 16 vCPUs (Intel Xeon).", "The learned potential PET-MAD, relaxations of the shaken end members, with the choice of their supercell (110 atoms): 51 s on 4 vCPUs (Intel Xeon).", "HSE06 single point with band energies, 4 runs (22 atoms, bands at 3 k-points): from 25 s (3×3×3 k-mesh) to 59 s (5 k-points) on 16 vCPUs (Intel Xeon), summing to 2.8 min.", "icet and the learned potential PET-MAD, search for a special quasirandom structure, and its relaxation to start DFT from (110 atoms): 1.8 min on 4 vCPUs (AMD EPYC).", "r²SCAN+SOC single point with band energies, 2 runs (22 atoms, 5 k-points, bands at 3 k-points): 25 to 28 s each on 4 vCPUs (Intel Xeon).", "HSE06 single point with unfolded bands (110 atoms, 1 k-point, bands at 3 k-points): 44 min on 16 vCPUs (Intel Xeon).", "Together these used 14 vCPU-hours and 3 s of an H100.", "Its runs, timed or not, include those on its pure end members."]}}